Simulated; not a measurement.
{"formula": "PdO2", "space_group": "Cmce", "property": "spin–orbit splittings at the band edges", "method": {"name": "r²SCAN with spin–orbit coupling", "program": "dft", "known_error": "In our tests on 11 semiconductors with no atom heavier than tellurium, r²SCAN's split-off energies were typically 5% under the measured ones (in Carrier and Wei, arXiv:cond-mat/0403409), while its gaps are usually too narrow, and its spin splittings have had only one test against measurement (Sakano et al., arXiv:1205.3005)."}, "notes": ["The bands, and so the gap, were made self-consistent with spin–orbit coupling, with no atom moved.", "The crystal has an inversion, which with time reversal keeps every level twofold, so no band's spins are split.", "Coordinates of k are in the reciprocal axes of the conventional cell.", "The remaining notes are on the crystal's structure and ground state.", "In our tests on compounds of Rh, Ir, Pd, Pt or Au with oxygen or a halogen, the gap in r²SCAN+rVV10 was typically 30 to 50% narrower than HSE06's, which may itself be too wide."], "caution": "The crystal's structure or ground state is in some doubt; see the notes after the results.", "values": {"r²SCAN_gap_without_the_coupling_eV": 1.26, "r²SCAN_gap_with_the_coupling_eV": 1.26, "valence_top_at": "near k = (0.13, 0, 0)", "conduction_bottom_at": "near k = (0.32, 0.32, 0)", "valence_spin_splitting_meV": 0, "valence_spin_splitting_coefficient_α_eV_Å": 0, "conduction_spin_splitting_meV": 0, "conduction_spin_splitting_coefficient_α_eV_Å": 0}, "structure": {"cell": {"a": 3.06, "b": 5.251, "c": 8.598}, "sites": [["Pd", "4a", 0, 0, 0], ["O", "8f", 0, 0.1655, 0.3871]], "relaxed_in": "r²SCAN+rVV10", "starting_structure": "a calculated one from the Alexandria database"}, "ground_state": {"method": "r²SCAN+rVV10", "program": "dft", "energy_above_hull_meV_per_atom": 40, "magnetic_order": "none"}, "notes_on_the_results": {"notes": ["Without the coupling, neither edge is a threefold level that lies clear of the other bands, so no split-off energy is given.", "The remaining notes are on the crystal's structure and ground state.", "The crystal's relaxation moved far from the starting structure.", "The crystal's relaxation began in space group C2/c with 6 atoms in the primitive cell, and ended within 0.03 Å of the higher symmetry of space group Cmce.", "The crystal lies 40 meV per atom above another structure of this formula, one built by analogy with a form of PtO₂, in space group Pnnm."]}, "run_times": {"this_property": ["r²SCAN single point, 2 runs (6 atoms): 8 s (144 k-points) and 13 s (576 k-points) on 4 vCPUs (Intel Xeon).", "r²SCAN single point with band energies, 3 runs (6 atoms, 144 k-points): from 8 s (bands at 17 k-points) to 17 s (bands at 158 k-points) on 4 vCPUs (Intel Xeon), summing to 35 s.", "r²SCAN+SOC single point with band energies (6 atoms, 144 k-points, with a search for the band edges over many further k-points): 3 s on 16 vCPUs (AMD EPYC).", "Together these used 4.5 vCPU-minutes."]}}